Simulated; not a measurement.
{"formula": "Mg3Si4O10(O2)", "space_group": "Cc", "property": "Raman spectrum", "method": {"name": "harmonic modes at Γ, from force constants by displacements in r²SCAN+rVV10, and Born charges and Raman tensors by perturbation theory in r²SCAN, with Placzek's formula for a powder's areas at 532 nm and 300 K, off resonance", "program": "The DFT code, with our own scripts for the modes, their symmetries and their areas", "known_error": "In our tests on 40 insulators, half of 110 measured Raman lines were met within 1.4%, and nine in ten within 7%; the line of largest area was the one that is measured strongest in 8 of 10 crystals (whose spectra we took from memory), and no efficiency was set against a measured one."}, "notes": ["Strongest means of largest area. Widths aren't calculated, and a narrow line may stand taller.", "Only a few kinds of bond are examined in naming a mode's motion, so it may also stretch others.", "Stability away from Γ wasn't calculated.", "The remaining notes are on the crystal's structure and ground state.", "The gap in r²SCAN+rVV10 is typically 20 to 30% too narrow, by our tests."], "caution": "Some of these results are doubtful; see the notes after them.", "values": {"lines_allowed_by_symmetry": 111, "strongest_line_cm-1": 199, "strongest_line_percent_of_area": 26, "strongest_line_efficiency_1e-9_per_cm_per_sr": 22, "total_efficiency_1e-9_per_cm_per_sr": 87, "lines": [{"frequency_cm-1": 16, "symmetry": "A″", "area_percent_of_strongest": null, "kinetic_energy_and_motion": "O 51%, Si 29%, Mg 20%"}, {"frequency_cm-1": 36, "symmetry": "A′", "area_percent_of_strongest": null, "kinetic_energy_and_motion": "O 50%, Si 28%, Mg 22%"}, {"frequency_cm-1": 55, "symmetry": "A″", "area_percent_of_strongest": "<1", "kinetic_energy_and_motion": "O 51%, Si 29%, Mg 21%"}, {"frequency_cm-1": 96, "symmetry": "A′", "area_percent_of_strongest": 10, "kinetic_energy_and_motion": "O 57%, Si 37%"}, {"frequency_cm-1": 96, "symmetry": "A″", "area_percent_of_strongest": "<1", "kinetic_energy_and_motion": "O 52%, Si 42%"}, {"frequency_cm-1": 99, "symmetry": "A′", "area_percent_of_strongest": 9, "kinetic_energy_and_motion": "O 56%, Si 44%"}, {"frequency_cm-1": 102, "symmetry": "A′", "area_percent_of_strongest": "<1", "kinetic_energy_and_motion": "O 99%"}, {"frequency_cm-1": 103, "symmetry": "A″", "area_percent_of_strongest": "<1", "kinetic_energy_and_motion": "O 94%"}, {"frequency_cm-1": 108, "symmetry": "A″", "area_percent_of_strongest": 6, "kinetic_energy_and_motion": "O 55%, Si 44%"}, {"frequency_cm-1": 111, "symmetry": "A″", "area_percent_of_strongest": "<1", "kinetic_energy_and_motion": "O 99%"}, {"frequency_cm-1": 114, "symmetry": "A′", "area_percent_of_strongest": 8, "kinetic_energy_and_motion": "O 88%"}, {"frequency_cm-1": 150, "symmetry": "A′", "area_percent_of_strongest": "<1", "kinetic_energy_and_motion": "Mg 69%, O 19%"}, {"frequency_cm-1": 153, "symmetry": "A″", "area_percent_of_strongest": "<1", "kinetic_energy_and_motion": "Mg 50%, O 33%, Si 16%"}, {"frequency_cm-1": 161, "symmetry": "A′", "area_percent_of_strongest": "<1", "kinetic_energy_and_motion": "O 67%, Mg 25%"}, {"frequency_cm-1": 167, "symmetry": "A″", "area_percent_of_strongest": "<1", "kinetic_energy_and_motion": "O 53%, Mg 45%"}, {"frequency_cm-1": 179, "symmetry": "A′", "area_percent_of_strongest": "<1", "kinetic_energy_and_motion": "O 53%, Mg 30%, Si 17%"}, {"frequency_cm-1": 179, "symmetry": "A″", "area_percent_of_strongest": "<1", "kinetic_energy_and_motion": "O 54%, Mg 29%, Si 17%"}, {"frequency_cm-1": 187, "symmetry": "A″", "area_percent_of_strongest": 2, "kinetic_energy_and_motion": "O 60%, Si 39%"}, {"frequency_cm-1": 199, "symmetry": "A′", "area_percent_of_strongest": 100, "kinetic_energy_and_motion": "O 56%, Si 35%"}, {"frequency_cm-1": 204, "symmetry": "A′", "area_percent_of_strongest": 16, "kinetic_energy_and_motion": "Mg 63%, O 29%"}, {"frequency_cm-1": 204, "symmetry": "A″", "area_percent_of_strongest": 2, "kinetic_energy_and_motion": "Mg 73%, O 23%"}, {"frequency_cm-1": 207, "symmetry": "A′", "area_percent_of_strongest": "<1", "kinetic_energy_and_motion": "Mg 71%, O 27%"}, {"frequency_cm-1": 208, "symmetry": "A″", "area_percent_of_strongest": "<1", "kinetic_energy_and_motion": "Mg 72%, O 26%"}, {"frequency_cm-1": 250, "symmetry": "A′", "area_percent_of_strongest": "<1", "kinetic_energy_and_motion": "O 73%, Mg 21%"}, {"frequency_cm-1": 251, "symmetry": "A″", "area_percent_of_strongest": "<1", "kinetic_energy_and_motion": "O 77%, Mg 18%"}, {"frequency_cm-1": 257, "symmetry": "A″", "area_percent_of_strongest": "<1", "kinetic_energy_and_motion": "O 80%"}, {"frequency_cm-1": 257, "symmetry": "A′", "area_percent_of_strongest": "<1", "kinetic_energy_and_motion": "O 74%, Mg 19%"}, {"frequency_cm-1": 258, "symmetry": "A′", "area_percent_of_strongest": "<1", "kinetic_energy_and_motion": "O 79%"}, {"frequency_cm-1": 261, "symmetry": "A″", "area_percent_of_strongest": "<1", "kinetic_energy_and_motion": "O 76%, Mg 16%"}, {"frequency_cm-1": 263, "symmetry": "A″", "area_percent_of_strongest": "<1", "kinetic_energy_and_motion": "O 85%"}, {"frequency_cm-1": 264, "symmetry": "A′", "area_percent_of_strongest": "<1", "kinetic_energy_and_motion": "O 86%"}, {"frequency_cm-1": 287, "symmetry": "A′", "area_percent_of_strongest": "<1", "kinetic_energy_and_motion": "O 90%"}, {"frequency_cm-1": 292, "symmetry": "A″", "area_percent_of_strongest": "<1", "kinetic_energy_and_motion": "O 90%"}, {"frequency_cm-1": 339, "symmetry": "A″", "area_percent_of_strongest": "<1", "kinetic_energy_and_motion": "Mg 42%, O 34%, Si 23%"}, {"frequency_cm-1": 342, "symmetry": "A′", "area_percent_of_strongest": "<1", "kinetic_energy_and_motion": "Mg 47%, O 32%, Si 21%"}, {"frequency_cm-1": 345, "symmetry": "A″", "area_percent_of_strongest": "<1", "kinetic_energy_and_motion": "O 61%, Mg 36%"}, {"frequency_cm-1": 346, "symmetry": "A′", "area_percent_of_strongest": "<1", "kinetic_energy_and_motion": "O 55%, Mg 43%"}, {"frequency_cm-1": 350, "symmetry": "A′", "area_percent_of_strongest": 6, "kinetic_energy_and_motion": "O 89%"}, {"frequency_cm-1": 352, "symmetry": "A″", "area_percent_of_strongest": 2, "kinetic_energy_and_motion": "O 87%"}, {"frequency_cm-1": 354, "symmetry": "A′", "area_percent_of_strongest": "<1", "kinetic_energy_and_motion": "O 52%, Mg 36%"}, {"frequency_cm-1": 362, "symmetry": "A″", "area_percent_of_strongest": "<1", "kinetic_energy_and_motion": "O 34%, Si 33%, Mg 33%"}, {"frequency_cm-1": 363, "symmetry": "A′", "area_percent_of_strongest": "<1", "kinetic_energy_and_motion": "Si 35%, Mg 33%, O 32%"}, {"frequency_cm-1": 366, "symmetry": "A″", "area_percent_of_strongest": "<1", "kinetic_energy_and_motion": "O 46%, Mg 40%"}, {"frequency_cm-1": 373, "symmetry": "A′", "area_percent_of_strongest": "<1", "kinetic_energy_and_motion": "O 72%, Si 24%"}, {"frequency_cm-1": 377, "symmetry": "A″", "area_percent_of_strongest": "<1", "kinetic_energy_and_motion": "O 71%, Si 23%"}, {"frequency_cm-1": 394, "symmetry": "A″", "area_percent_of_strongest": "<1", "kinetic_energy_and_motion": "O 76%, Si 17%"}, {"frequency_cm-1": 397, "symmetry": "A′", "area_percent_of_strongest": 7, "kinetic_energy_and_motion": "O 83%"}, {"frequency_cm-1": 399, "symmetry": "A″", "area_percent_of_strongest": 3, "kinetic_energy_and_motion": "O 98%"}, {"frequency_cm-1": 399, "symmetry": "A′", "area_percent_of_strongest": 7, "kinetic_energy_and_motion": "O 93%"}, {"frequency_cm-1": 425, "symmetry": "A′", "area_percent_of_strongest": "<1", "kinetic_energy_and_motion": "O 54%, Mg 33%"}, {"frequency_cm-1": 428, "symmetry": "A″", "area_percent_of_strongest": "<1", "kinetic_energy_and_motion": "O 51%, Si 28%, Mg 21%"}, {"frequency_cm-1": 430, "symmetry": "A′", "area_percent_of_strongest": 1, "kinetic_energy_and_motion": "O 50%, Si 30%, Mg 20%"}, {"frequency_cm-1": 437, "symmetry": "A″", "area_percent_of_strongest": "<1", "kinetic_energy_and_motion": "O 68%, Si 25%"}, {"frequency_cm-1": 443, "symmetry": "A″", "area_percent_of_strongest": "<1", "kinetic_energy_and_motion": "O 43%, Mg 40%, Si 17%"}, {"frequency_cm-1": 444, "symmetry": "A′", "area_percent_of_strongest": "<1", "kinetic_energy_and_motion": "O 51%, Mg 30%, Si 19%"}, {"frequency_cm-1": 444, "symmetry": "A′", "area_percent_of_strongest": 2, "kinetic_energy_and_motion": "O 68%, Si 22%"}, {"frequency_cm-1": 447, "symmetry": "A″", "area_percent_of_strongest": "<1", "kinetic_energy_and_motion": "O 73%, Si 24%"}, {"frequency_cm-1": 450, "symmetry": "A′", "area_percent_of_strongest": "<1", "kinetic_energy_and_motion": "O 71%, Mg 16%"}, {"frequency_cm-1": 467, "symmetry": "A″", "area_percent_of_strongest": "<1", "kinetic_energy_and_motion": "O 57%, Mg 39%"}, {"frequency_cm-1": 470, "symmetry": "A′", "area_percent_of_strongest": "<1", "kinetic_energy_and_motion": "O 85%"}, {"frequency_cm-1": 471, "symmetry": "A″", "area_percent_of_strongest": "<1", "kinetic_energy_and_motion": "O 85%"}, {"frequency_cm-1": 479, "symmetry": "A′", "area_percent_of_strongest": "<1", "kinetic_energy_and_motion": "O 74%"}, {"frequency_cm-1": 481, "symmetry": "A″", "area_percent_of_strongest": "<1", "kinetic_energy_and_motion": "O 69%, Mg 18%"}, {"frequency_cm-1": 497, "symmetry": "A′", "area_percent_of_strongest": 3, "kinetic_energy_and_motion": "O 58%, Mg 41%"}, {"frequency_cm-1": 498, "symmetry": "A″", "area_percent_of_strongest": 2, "kinetic_energy_and_motion": "O 58%, Mg 41%"}, {"frequency_cm-1": 520, "symmetry": "A′", "area_percent_of_strongest": 2, "kinetic_energy_and_motion": "O 86%"}, {"frequency_cm-1": 520, "symmetry": "A″", "area_percent_of_strongest": "<1", "kinetic_energy_and_motion": "O 86%"}, {"frequency_cm-1": 542, "symmetry": "A′", "area_percent_of_strongest": "<1", "kinetic_energy_and_motion": "O 89%"}, {"frequency_cm-1": 542, "symmetry": "A″", "area_percent_of_strongest": "<1", "kinetic_energy_and_motion": "O 89%"}, {"frequency_cm-1": 550, "symmetry": "A′", "area_percent_of_strongest": "<1", "kinetic_energy_and_motion": "O 89%"}, {"frequency_cm-1": 555, "symmetry": "A″", "area_percent_of_strongest": "<1", "kinetic_energy_and_motion": "O 86%"}, {"frequency_cm-1": 570, "symmetry": "A″", "area_percent_of_strongest": 4, "kinetic_energy_and_motion": "O 63%, Mg 37%"}, {"frequency_cm-1": 570, "symmetry": "A′", "area_percent_of_strongest": 36, "kinetic_energy_and_motion": "O 63%, Mg 37%"}, {"frequency_cm-1": 631, "symmetry": "A″", "area_percent_of_strongest": 1, "kinetic_energy_and_motion": "O 78%, Mg 20%"}, {"frequency_cm-1": 631, "symmetry": "A′", "area_percent_of_strongest": 5, "kinetic_energy_and_motion": "O 78%, Mg 20%"}, {"frequency_cm-1": 674, "symmetry": "A″", "area_percent_of_strongest": 3, "kinetic_energy_and_motion": "O 77%, Si 20%"}, {"frequency_cm-1": 674, "symmetry": "A′", "area_percent_of_strongest": 4, "kinetic_energy_and_motion": "O 52%, Si 31%, Mg 17%"}, {"frequency_cm-1": 675, "symmetry": "A′", "area_percent_of_strongest": 26, "kinetic_energy_and_motion": "O 76%, Si 21%"}, {"frequency_cm-1": 688, "symmetry": "A″", "area_percent_of_strongest": "<1", "kinetic_energy_and_motion": "O 65%, Si 23%"}, {"frequency_cm-1": 713, "symmetry": "A′", "area_percent_of_strongest": "<1", "kinetic_energy_and_motion": "Mg 49%, O 49%"}, {"frequency_cm-1": 713, "symmetry": "A″", "area_percent_of_strongest": "<1", "kinetic_energy_and_motion": "Mg 49%, O 49%"}, {"frequency_cm-1": 735, "symmetry": "A′", "area_percent_of_strongest": 75, "kinetic_energy_and_motion": "O 84%; stretches O–O"}, {"frequency_cm-1": 735, "symmetry": "A″", "area_percent_of_strongest": 21, "kinetic_energy_and_motion": "O 84%; stretches O–O"}, {"frequency_cm-1": 784, "symmetry": "A″", "area_percent_of_strongest": "<1", "kinetic_energy_and_motion": "Si 88%; stretches Si–O"}, {"frequency_cm-1": 784, "symmetry": "A′", "area_percent_of_strongest": 2, "kinetic_energy_and_motion": "Si 88%; stretches Si–O"}, {"frequency_cm-1": 788, "symmetry": "A′", "area_percent_of_strongest": 2, "kinetic_energy_and_motion": "Si 87%; stretches Si–O"}, {"frequency_cm-1": 788, "symmetry": "A″", "area_percent_of_strongest": "<1", "kinetic_energy_and_motion": "Si 87%; stretches Si–O"}, {"frequency_cm-1": 791, "symmetry": "A′", "area_percent_of_strongest": "<1", "kinetic_energy_and_motion": "Si 87%; stretches Si–O"}, {"frequency_cm-1": 791, "symmetry": "A″", "area_percent_of_strongest": "<1", "kinetic_energy_and_motion": "Si 87%; stretches Si–O"}, {"frequency_cm-1": 799, "symmetry": "A″", "area_percent_of_strongest": 2, "kinetic_energy_and_motion": "Si 88%; stretches Si–O"}, {"frequency_cm-1": 799, "symmetry": "A′", "area_percent_of_strongest": "<1", "kinetic_energy_and_motion": "Si 88%; stretches Si–O"}, {"frequency_cm-1": 891, "symmetry": "A″", "area_percent_of_strongest": "<1", "kinetic_energy_and_motion": "O 74%, Si 25%; stretches Si–O"}, {"frequency_cm-1": 891, "symmetry": "A′", "area_percent_of_strongest": "<1", "kinetic_energy_and_motion": "O 74%, Si 26%; stretches Si–O"}, {"frequency_cm-1": 905, "symmetry": "A′", "area_percent_of_strongest": "<1", "kinetic_energy_and_motion": "O 76%, Si 24%; stretches Si–O"}, {"frequency_cm-1": 907, "symmetry": "A″", "area_percent_of_strongest": "<1", "kinetic_energy_and_motion": "O 76%, Si 24%; stretches Si–O"}, {"frequency_cm-1": 929, "symmetry": "A′", "area_percent_of_strongest": "<1", "kinetic_energy_and_motion": "O 68%, Si 31%; stretches Si–O"}, {"frequency_cm-1": 1028, "symmetry": "A″", "area_percent_of_strongest": "<1", "kinetic_energy_and_motion": "O 75%, Si 25%; stretches Si–O"}, {"frequency_cm-1": 1028, "symmetry": "A′", "area_percent_of_strongest": "<1", "kinetic_energy_and_motion": "O 75%, Si 25%; stretches Si–O"}, {"frequency_cm-1": 1030, "symmetry": "A″", "area_percent_of_strongest": "<1", "kinetic_energy_and_motion": "O 75%, Si 25%; stretches Si–O"}, {"frequency_cm-1": 1030, "symmetry": "A′", "area_percent_of_strongest": "<1", "kinetic_energy_and_motion": "O 75%, Si 25%; stretches Si–O"}, {"frequency_cm-1": 1033, "symmetry": "A″", "area_percent_of_strongest": "<1", "kinetic_energy_and_motion": "O 74%, Si 26%; stretches Si–O"}, {"frequency_cm-1": 1033, "symmetry": "A′", "area_percent_of_strongest": "<1", "kinetic_energy_and_motion": "O 74%, Si 26%; stretches Si–O"}, {"frequency_cm-1": 1034, "symmetry": "A″", "area_percent_of_strongest": "<1", "kinetic_energy_and_motion": "O 75%, Si 25%; stretches Si–O"}, {"frequency_cm-1": 1034, "symmetry": "A′", "area_percent_of_strongest": "<1", "kinetic_energy_and_motion": "O 75%, Si 25%; stretches Si–O"}, {"frequency_cm-1": 1041, "symmetry": "A″", "area_percent_of_strongest": "<1", "kinetic_energy_and_motion": "O 60%, Si 38%; stretches Si–O"}, {"frequency_cm-1": 1048, "symmetry": "A′", "area_percent_of_strongest": 9, "kinetic_energy_and_motion": "O 62%, Si 38%; stretches Si–O"}, {"frequency_cm-1": 1048, "symmetry": "A″", "area_percent_of_strongest": "<1", "kinetic_energy_and_motion": "O 62%, Si 38%; stretches Si–O"}, {"frequency_cm-1": 1102, "symmetry": "A″", "area_percent_of_strongest": "<1", "kinetic_energy_and_motion": "O 92%; stretches Si–O"}, {"frequency_cm-1": 1102, "symmetry": "A′", "area_percent_of_strongest": "<1", "kinetic_energy_and_motion": "O 92%; stretches Si–O"}, {"frequency_cm-1": 1102, "symmetry": "A′", "area_percent_of_strongest": "<1", "kinetic_energy_and_motion": "O 92%; stretches Si–O"}, {"frequency_cm-1": 1103, "symmetry": "A″", "area_percent_of_strongest": "<1", "kinetic_energy_and_motion": "O 92%; stretches Si–O"}], "optical_modes_by_where_symmetry_allows_them": {"Raman and infrared": "55A′ + 56A″"}, "mean_electronic_permittivity": 2.43}, "structure": {"cell": {"a": 5.391, "b": 9.093, "c": 18.757, "beta": 96.66}, "sites": [["Mg", "4a", 0, 0.0072, 0], ["Mg", "4a", 0.0324, 0.3366, 0.4999], ["Mg", "4a", 0.0645, 0.3197, 0.9993], ["Si", "4a", 0.2662, 0.4951, 0.6488], ["Si", "4a", 0.2667, 0.1689, 0.1485], ["Si", "4a", 0.2973, 0.3421, 0.3508], ["Si", "4a", 0.2989, 0.3219, 0.8509], ["O", "4a", 0.029, 0.2681, 0.3228], ["O", "4a", 0.0308, 0.2465, 0.8239], ["O", "4a", 0.2314, 0.4937, 0.5611], ["O", "4a", 0.2348, 0.1715, 0.061], ["O", "4a", 0.2647, 0.3371, 0.1776], ["O", "4a", 0.2527, 0.1322, 0.5338], ["O", "4a", 0.3124, 0.0405, 0.4657], ["O", "4a", 0.2999, 0.4896, 0.8219], ["O", "4a", 0.3286, 0.3446, 0.4383], ["O", "4a", 0.3342, 0.3207, 0.9386], ["O", "4a", 0.5341, 0.4194, 0.6762], ["O", "4a", 0.5352, 0.0952, 0.1762]], "relaxed_in": "r²SCAN+rVV10", "starting_structure": "a calculated one from the Alexandria database"}, "ground_state": {"method": "r²SCAN+rVV10", "program": "dft", "energy_above_hull_meV_per_atom": 118, "magnetic_order": "none"}, "notes_on_the_results": {"notes": ["Its lines under 50 cm⁻¹ aren't counted among the strongest, in the shares or in the efficiencies. They lie close to the laser's own line, and their areas go nearly as the inverse square of an unsure frequency. As calculated, and in percent of the strongest line above 50 cm⁻¹, those areas are 1 at 16 and 2 at 36 cm⁻¹.", "The line at 735 cm⁻¹ is 75% as strong as the strongest, so the calculation's error could make them change places.", "In the vibration at 199 cm⁻¹, with the largest move of an atom taken as 0.1 Å, the first-order changes of length include −0.02 to +0.07 Å for Mg–O (1.91 to 2.26 Å long, and changing most at 2.20).", "For the three strongest lines above 50 cm⁻¹, the sites with at least 15% of the kinetic energy are: none in the A′ line at 199 cm⁻¹; O7 (41%) and O6 (40%) in the A′ line at 735 cm⁻¹; Mg3 (19%) and Mg1 (18%) in the A′ line at 570 cm⁻¹. An element's sites are numbered in the structure's order.", "The lowest frequency is too near zero to tell whether the crystal would distort, since for such a vibration a real one under 20 cm⁻¹ can't be told from an imaginary one.", "Polar modes are given at their transverse frequencies, with only the Raman area that is scattered within about 15 cm⁻¹ of those. Their longitudinal and oblique waves scatter at other frequencies, up to 1166 cm⁻¹, and are left out of the lines, the total and the shares.", "The remaining notes are on the crystal's structure and ground state.", "Another structure of this formula, one from the Materials Project in space group P-1, lies 7 meV per atom below the crystal."]}, "run_times": {"this_property": ["r²SCAN+rVV10 finite-difference Γ-point phonons with their ground state (38 atoms, 24 k-points): 13 min on 16 vCPUs (AMD EPYC).", "r²SCAN DFPT permittivity and Born charges with their ground state (38 atoms, 24 k-points, further k-points of its own for the field's response): 60 s on 16 vCPUs (AMD EPYC).", "r²SCAN DFPT Raman tensors and χ⁽²⁾ with their ground state (38 atoms, 9 k-points, 16-point k-mesh for the density and further k-points of its own for the field's response): 3.7 min on 16 vCPUs (Intel Xeon).", "Together these used 4.6 vCPU-hours."]}}